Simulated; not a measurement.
{"title": "Selective deposition: binding and first reactions of Mo(NMe₂)₄ [tetrakis(dimethylamido)molybdenum] on bare Co(0001)", "notation": "A star marks what is bound to the surface. NMe₂ is dimethylamido.", "series": [{"series": "Selective deposition: Mo(NMe₂)₄ [tetrakis(dimethylamido)molybdenum] on each surface", "what_changes": "the surface"}, {"series": "Selective deposition: each precursor on bare Co(0001)", "what_changes": "the precursor"}], "method": {"slab": "The slab was cut from the bulk crystal, with 4 atomic layers. The lowest 2 are held at the bulk's places. For this record DFT relaxed all but the 32 held atoms of the slab's 64 (Co₆₄), in a periodic cell of 9.85 by 9.85 Å at 120° (0.84 nm²) that is 27.5 Å high.", "dft": "Plane-wave PAW DFT in our DFT code, with a cutoff of 510 eV (around which the plane waves fade out), a 3×3 mesh of k-points shifted from Γ by 0.5 and 0.5 of a step, Gaussian smearing of 0.2 eV and a dipole correction. Each gas is one molecule in a box, at the same cutoff. Structures were converged on r²SCAN+rVV10's own forces, to 0.03 eV/Å unless a doubt says otherwise, by our optimiser, in which a learned potential only chooses the next point. Each energy is then a single point with a search for lower electronic states, magnetic ones included. That search keeps the slab's magnetic order.", "search_for_poses": "Poses of the whole molecule were proposed by the learned potential PET-MAD-S 1.6.0, the learned potential PET-OMat-S 1.0.0 and another learned potential, from 320 starts and by brief heating. DFT relaxed 7 of the lowest. The bound state is the lowest that stayed whole, of those and of the reactions' own starts, and a lower one may exist.", "search_for_reactions": "The sorts of reaction were chosen by rule, from the molecule's groups and the face's sites. Each was searched with the potential PET-OMat (PET-OMat-S 1.0, learned from PBE with spin), with D3(BJ) added, from many docked starts at a few sites of each kind and from the lowest poses, by climbing from half-made bonds and by driving them. DFT followed the likeliest paths of the likeliest sorts, going by their tops and by how firmly their products are held. A product is its own path's, and a lower one may lie at another site. A saddle has a negative curvature in DFT, and was followed down on both sides. No barrier was searched for between the gas, the bound state and a path's own start. A lower path, or another reaction altogether, may exist.", "warnings": "The optimiser's points go through the program's interface for dynamics, which can warn of a trajectory's energy whenever the search jumps to an unrelated structure. A real change of electronic state at a given structure shows against its single point, and is then listed as a doubt.", "states": "All of these are r²SCAN+rVV10's, unless a key names another method. An atom's number is its place in the cell, and a bonded neighbour is any atom within about 1.3 times the sum of the covalent radii, which at a saddle can be a mere contact. Energies count from the surface before the step, with any arriving gas far away. An imaginary wavenumber is from DFT's curvature along a direction that the optimiser's model gave, so its size is a lower limit. Atoms' moments are Hirshfeld's. Where a molecule has no bound empty level, its LUMO is a state of its box. A d band's centre is taken from 10 eV below the Fermi level to 5 eV above. The dipole is the whole cell's, and is positive where its positive end is on top. Positions are those of the molecule and the atoms that hold it, with the vacuum along +z."}, "known_errors": ["This method's transition states missed our check against measurements: r²SCAN+rVV10 put 18 of 19, mostly of small molecules on silicon and metals, lower against the gas than experiments do, and was off by 0.38 eV on average (76% of their mean size, or 3.7 decades in a rate at 250 °C), and rev-vdW-DF2 by 0.30 eV (59%). A second check judged r²SCAN+rVV10's mean errors by pass marks that we fixed beforehand. Its measurements are mostly of small molecules, and its desorptions mostly of weakly bound ones, near 200 K. The 55 free-energy barriers to desorption from metals were 22% off, mostly too high, which passes, but is no better than guessing one value for all (rev-vdW-DF2 was 30% off, mostly too low, and misses). Without Au and Ag r²SCAN+rVV10's error is 32%, which would miss. The 31 on bare oxides and graphite were 18% off, which passes (rev-vdW-DF2 was 29% off, and misses). The 20 prefactors of desorption were 1.5 decades off, mostly too high, which only just passes, but is no better than guessing one value for all. The 16 free-energy barriers to a first reaction on metals were 26% off, mostly too low, which misses (rev-vdW-DF2 was 26% off, mostly too low, and misses). The 14 free-energy barriers to a layer's decomposition on metals were 51% off, mostly too high, which misses, and is no better than guessing one value for all (rev-vdW-DF2 was 50% off, and misses). The worst was four times too high, in a perfect layer that left its fragments no free site, and 3 more layers gave no value. The 10 chances that a precursor reacts at a collision were 4.2 decades off, too high in 8, which misses, and is no better than guessing one value for all (rev-vdW-DF2 was 4.0 decades off, too high in 8, and misses). About half of those references are our estimates from the dose that saturates a face, whereas the calculation is for its best site. The 12 chances that H₂ or CH₄ reacts at a collision with a metal were 1.6 decades off, too high in 12, which passes (rev-vdW-DF2 was 1.0 decades off, too high in 10, and passes). The 43 full layers' densities were 27% off, which misses. On metals the outcome was right for 42 of 43 molecules that react on heating, and 18 of 27 that leave whole, which misses. Another 5 of its slowest cases hadn't ended. No rate was checked for a precursor of Mo, Ru or Hf, on a native oxide, or for any precursor on a layer.", "In r²SCAN+rVV10, 39 bound states moved by 0.02 eV on average (1% of the binding), and by 0.2 eV at most. The tops of 34 fastest reactions moved by 0.11 eV (11% of the barrier): four were lower by 0.1 to 0.5 eV, and three were higher, the worst by 0.8 and 1.2 eV. Once a slower reaction's top fell by 0.5 eV, which made it the fastest. Both searches share their potentials and their rules for sites, so they can miss the same path.", "Four cases with cobalt's spin, three of them on its oxide, were repeated in VASP as r²SCAN+rVV10 single points. Of their 14 energies, 12 agree within 0.03 eV (by 1% of their mean size, on average). The other two are 0.4 and 1.1 eV higher in VASP (32% and 24%), which kept another spin in the first, and probably another electronic state in the second. Two repeats on the metal didn't finish.", "Outside the rates, energies are electronic ones, extrapolated to no smearing, with no zero-point, thermal or entropy terms and no spin–orbit coupling. They hold for this slab and coverage, and the slab's size wasn't varied for this case.", "The face is one ideal slab, without steps, defects or impurities other than any that its description names, and it carries one such molecule in each cell.", "These are calculated steps on ideal slabs, and no forecast of whether or where a film grows, even where the methods agree. A rule that we built on such steps called 22 of 50 published cases of selective deposition rightly (44%), where always saying “no selectivity” gets 25."], "doubts": ["Some of these results are doubtful; see the notes after them."], "binding": {"value": {"quantity": "adsorption energy, which is negative where it binds. With its sign turned it's the barrier to desorption, if none lies in the way of adsorption", "eV": {"r²SCAN+rVV10": -2.93, "optB88-vdW": -2.7, "rev-vdW-DF2": -2.51, "RPBE": 0.77}}, "relaxed_poses_above_the_lowest_in_r²SCAN+rVV10_eV": "0.00, 0.00, 0.00, 0.36, 0.48, 0.48, 0.67. These are the relaxations' own energies, before any search for a lower magnetic state.", "held_by": "4 bonds between its Mo and the face's Co and 2 bonds between its N and the face's Co", "shortest_distances_Å": {"its Mo to the face's Co": 2.64, "its N to the face's Co": 2.0}, "its_most_stretched_bond": "Mo–N, by 15%", "states": {"the surface alone": {"bonded_neighbours_Å": {"Co50": "9 Co at 2.39 to 2.46", "Co55": "9 Co at 2.39 to 2.46"}, "bader_charges_e": {"Co50": -0.02, "Co55": -0.02}, "moments_muB": {"cell": 114.57, "Co50": 1.8, "Co55": 1.8}, "work_function_eV": 5.11, "d_band_centres_from_the_fermi_level_eV": {"Co50": -1.72, "Co55": -1.72}, "cell's_moment_by_method_muB": {"r²SCAN+rVV10": 114.6, "rev-vdW-DF2": 106.6, "optB88-vdW": 106.2, "RPBE": 107.5}, "dipole_e_Å": 0.02}, "the free molecule": {"bonded_neighbours_Å": {"Mo65": "N67 1.94, N94 1.94, N76 1.94, N85 1.94"}, "bader_charges_e": {"Mo65": 1.87}, "homo_lumo_gap_eV": {"r²SCAN+rVV10": 1.8}}, "the bound molecule": {"bonded_neighbours_Å": {"Co50": "9 Co at 2.39 to 2.53, Mo65 2.65", "Co55": "9 Co at 2.39 to 2.53, Mo65 2.64", "Mo65": "N85 1.99, N94 1.99, N76 2.19, N67 2.23, Co55 2.64, Co50 2.65, Co51 2.74, Co54 2.88"}, "bader_charges_e": {"Co50": -0.15, "Co55": -0.15, "Mo65": 1.66, "sum over the atoms from the gas": -0.13}, "moments_muB": {"cell": 115.31, "Co50": 1.74, "Co55": 1.72, "Mo65": 0.41}, "work_function_eV": 3.13, "dipole_e_Å": 0.95}}, "vibrations": {"method": "r²SCAN+rVV10, harmonic, with imaginary wavenumbers written as negative", "moving_atoms": "C8H24MoN4", "zero_point_energy_less_the_reactants_eV": 0.09, "wavenumbers_per_cm": [3115, 3114, 3105, 3101, 3076, 3064, 3019, 3018, 2989, 2987, 2973, 2969, 2968, 2963, 2960, 2959, 2942, 2939, 2916, 2913, 2912, 2909, 2901, 2877, 1501, 1497, 1494, 1484, 1477, 1477, 1476, 1467, 1467, 1462, 1455, 1454, 1449, 1446, 1442, 1438, 1436, 1428, 1425, 1423, 1406, 1405, 1404, 1399, 1244, 1243, 1220, 1216, 1146, 1144, 1142, 1140, 1130, 1128, 1123, 1121, 1089, 1086, 1080, 1079, 1046, 1044, 1029, 1028, 950, 942, 928, 918, 538, 537, 515, 507, 450, 448, 398, 390, 381, 371, 348, 336, 334, 326, 324, 303, 290, 280, 274, 273, 264, 254, 254, 247, 219, 206, 191, 189, 175, 154, 151, 136, 130, 101, 77, 70, 60, 45, 30]}, "positions_Å": "Co50 -4.94 11.34 11.97; Co51 -6.08 13.48 12.38; Co54 -2.53 11.40 12.38; Co55 -3.66 13.53 11.98; Mo65 -4.38 12.50 14.29; C66 -2.42 10.06 14.97; N67 -2.45 11.40 14.37; C68 -1.23 12.07 14.84; H69 -1.46 9.56 14.76; H70 -3.21 9.43 14.56; H71 -2.55 10.12 16.06; H72 -1.15 12.03 15.93; H73 -1.21 13.11 14.52; H74 -0.33 11.56 14.44; C75 -7.52 12.94 14.81; N76 -6.28 13.59 14.36; C77 -6.31 14.94 14.92; H78 -7.64 13.02 15.90; H79 -7.54 11.88 14.53; H80 -8.40 13.43 14.36; H81 -7.26 15.44 14.67; H82 -6.22 14.91 16.01; H83 -5.51 15.55 14.52; C84 -3.13 15.22 15.24; N85 -3.51 13.84 15.47; C86 -3.11 13.46 16.82; H87 -3.54 15.88 16.01; H88 -2.03 15.32 15.26; H89 -3.47 15.57 14.26; H90 -2.07 13.76 17.02; H91 -3.19 12.38 16.96; H92 -3.74 13.96 17.56; C93 -5.69 11.53 16.79; N94 -5.24 11.15 15.46; C95 -5.60 9.77 15.23; H96 -5.62 12.61 16.94; H97 -5.08 11.04 17.56; H98 -6.73 11.23 16.96; H99 -5.20 9.11 16.02; H100 -5.24 9.41 14.26; H101 -6.70 9.65 15.22"}, "reactions": [{"sort": "scission of one of its C–H bonds", "equation": "Mo(NMe₂)₄ → C₈H₂₃MoN₄* + H*, by C–H scission", "reacting_bonds": {"where_the_path's_search_began": "at a C bonded to three H and one N, with the molecule's H brought to a Co atom bonded to nine Co, and its C to a Co atom bonded to nine Co", "bonds_to_break": ["C77–H81"], "pairs_that_the_search_drew_together": ["H81–Co49", "C77–Co64"]}, "outcome": "One saddle was found on the path. The product has a lower form, which a learned potential found and DFT relaxed, and the way to it wasn't calculated. The reaction energy is that form's.", "doubts": ["Some of these results are doubtful; see the notes after them."], "values": [{"quantity": "barrier, from the bound molecule to the highest saddle", "eV": {"r²SCAN+rVV10": 0.69, "optB88-vdW": 0.71, "rev-vdW-DF2": 0.63, "RPBE": 0.65}, "agreement": "The slab's 3 methods with dispersion span 0.08 eV, or 12% of r²SCAN+rVV10's value."}, {"quantity": "energy of the highest saddle, from the reactants apart", "eV": {"r²SCAN+rVV10": -2.24, "optB88-vdW": -1.99, "rev-vdW-DF2": -1.89, "RPBE": 1.43}}, {"quantity": "reaction energy with all the products on the surface, from the reactants apart", "eV": {"r²SCAN+rVV10": -3.29, "optB88-vdW": -3.06, "rev-vdW-DF2": -3.02, "RPBE": 0.49}}], "states": [{"state": "the path's start", "is": "a minimum", "energy_eV": -2.92, "lengths_Å": {"C77–H81": 1.09, "H81–Co49": 3.21, "C77–Co64": 2.89}, "bonded_neighbours_Å": {"Co49": "9 Co at 2.35 to 2.56", "Co64": "N76 2.00, 9 Co at 2.45 to 2.70, Mo65 2.74", "C77": "H81 1.09, H82 1.10, H83 1.10, N76 1.47", "H81": "C77 1.09"}, "bader_charges_e": {"Co49": -0.01, "Co64": 0.16, "C77": 0.35, "H81": 0.01, "sum over the atoms from the gas": -0.13}, "moments_muB": {"cell": 115.17, "Co49": 1.82, "Co64": 1.67, "C77": 0.0, "H81": 0.0}, "work_function_eV": 3.13, "dipole_e_Å": 0.95, "other_bonds_since_the_reactants": "Co55–Mo65, Co55–N85, Co59–Mo65, Co60–Mo65, Co64–Mo65 and Co64–N76 formed"}, {"state": "the saddle", "is": "a saddle", "energy_eV": -2.24, "lengths_Å": {"C77–H81": 1.44, "H81–Co49": 1.85, "C77–Co64": 2.14}, "imaginary_wavenumber_per_cm": 714, "bonded_neighbours_Å": {"Co49": "9 Co at 2.35 to 2.58", "Co64": "H81 1.69, N76 2.00, C77 2.14, Co59 2.49, Co63 2.50, Co60 2.53, Co61 2.55, Co49 2.58, Co52 2.58, Co47 2.81, Mo65 2.99", "C77": "H82 1.09, H83 1.09, N76 1.39, Co64 2.14", "H81": "Co64 1.69"}, "bader_charges_e": {"Co49": 0.01, "Co64": 0.23, "C77": 0.33, "H81": -0.16, "sum over the atoms from the gas": -0.22}, "moments_muB": {"cell": 115.12, "Co49": 1.77, "Co64": 1.53, "C77": -0.01, "H81": -0.01}, "work_function_eV": 3.0, "dipole_e_Å": 1.0, "other_bonds_since_the_reactants": "Co55–Mo65, Co55–N85, Co59–Mo65, Co60–Mo65, Co64–Mo65 and Co64–N76 formed"}, {"state": "the path's end", "is": "a minimum", "energy_eV": -2.41, "lengths_Å": {"C77–H81": 2.03, "H81–Co49": 1.68, "C77–Co64": 2.06}, "bonded_neighbours_Å": {"Co49": "H81 1.68, 9 Co at 2.36 to 2.60", "Co64": "H81 1.70, N76 2.03, C77 2.06, Co63 2.52, Co59 2.53, Co60 2.56, Co52 2.57, Co49 2.60, Co61 2.61, Mo65 3.04", "C77": "H82 1.08, H83 1.09, N76 1.35, Co64 2.06", "H81": "Co61 1.66, Co49 1.68, Co64 1.70"}, "bader_charges_e": {"Co49": 0.05, "Co64": 0.28, "C77": 0.41, "H81": -0.31, "sum over the atoms from the gas": -0.35}, "moments_muB": {"cell": 114.87, "Co49": 1.75, "Co64": 1.44, "C77": -0.06, "H81": -0.01}, "work_function_eV": 3.01, "dipole_e_Å": 1.0, "other_bonds_since_the_reactants": "Co55–Mo65, Co55–N85, Co59–Mo65, Co60–Mo65, Co61–H81, Co64–Mo65, Co64–N76 and Co64–H81 formed, and Co36–Co64, Co47–Co64 and Co48–Co64 parted"}, {"state": "the settled product", "bonded_neighbours_Å": {"Co49": "C77 2.23, 9 Co at 2.39 to 2.54", "Co64": "N76 1.94, C77 2.13, 9 Co at 2.45 to 2.62, Mo65 2.88", "C77": "H83 1.11, H82 1.11, N76 1.42, Co64 2.13, Co61 2.23, Co49 2.23", "H81": "Co57 1.72, Co62 1.72, Co58 1.73"}, "bader_charges_e": {"Co49": 0.07, "Co64": 0.19, "C77": 0.06, "H81": -0.36}, "moments_muB": {"cell": 114.86, "Co49": 1.74, "Co64": 1.49, "C77": -0.01, "H81": -0.01}, "work_function_eV": 3.07, "dipole_e_Å": 0.97}], "positions_Å": {"the saddle": "Co49 1.24 0.70 11.96; Co55 -3.70 -3.56 12.38; Co64 -0.04 -1.46 12.55; Mo65 -1.90 -3.00 14.31; C66 -1.86 -1.33 16.78; N67 -2.50 -1.49 15.48; C68 -3.45 -0.42 15.28; H69 -2.59 -1.51 17.58; H70 -1.47 -0.31 16.92; H71 -1.04 -2.03 16.91; H72 -3.96 -0.52 14.32; H73 -2.95 0.56 15.28; H74 -4.21 -0.41 16.08; C75 1.28 -2.60 15.00; N76 0.06 -1.98 14.48; C77 0.10 -0.58 14.50; H78 1.44 -3.57 14.53; H79 1.18 -2.74 16.08; H80 2.15 -1.98 14.79; H81 0.04 0.08 13.22; H82 -0.81 -0.10 14.84; H83 1.02 -0.13 14.86; C84 -4.98 -3.22 15.00; N85 -3.85 -3.91 14.37; C86 -3.99 -5.32 14.73; H87 -4.88 -3.23 16.09; H88 -5.07 -2.20 14.65; H89 -5.92 -3.74 14.74; H90 -4.14 -5.43 15.82; H91 -3.11 -5.90 14.43; H92 -4.88 -5.76 14.25; C93 -0.26 -5.42 15.32; N94 -1.26 -4.41 15.55; C95 -1.87 -4.61 16.85; H96 0.26 -5.26 14.37; H97 -0.71 -6.42 15.28; H98 0.49 -5.43 16.13; H99 -2.72 -3.95 17.00; H100 -1.14 -4.40 17.65; H101 -2.19 -5.65 16.99", "the settled product": "Co49 1.22 0.71 12.04; Co55 -3.67 -3.55 12.35; Co57 -3.69 0.69 12.00; Co58 -0.01 -5.69 12.00; Co61 -1.22 0.70 12.02; Co62 -2.46 2.85 12.00; Co64 -0.05 -1.48 12.28; Mo65 -1.95 -2.39 14.25; C66 -1.72 -0.52 16.56; N67 -2.55 -0.91 15.44; C68 -3.65 0.03 15.32; H69 -2.33 -0.45 17.48; H70 -1.26 0.47 16.40; H71 -0.92 -1.24 16.74; H72 -4.21 -0.13 14.40; H73 -3.27 1.06 15.29; H74 -4.34 -0.06 16.17; C75 1.18 -1.69 14.94; N76 -0.03 -1.31 14.21; C77 -0.02 0.04 13.77; H78 1.08 -1.45 16.00; H79 2.06 -1.16 14.54; H80 1.37 -2.76 14.84; H81 -3.69 2.12 12.97; H82 -0.95 0.59 14.02; H83 0.87 0.61 14.11; C84 -5.00 -2.88 14.91; N85 -3.80 -3.52 14.37; C86 -3.80 -4.89 14.90; H87 -4.92 -2.78 16.00; H88 -5.15 -1.89 14.47; H89 -5.89 -3.48 14.68; H90 -3.88 -4.88 15.99; H91 -2.89 -5.42 14.60; H92 -4.67 -5.45 14.51; C93 -0.10 -4.68 15.30; N94 -1.13 -3.69 15.51; C95 -1.65 -3.81 16.86; H96 0.38 -4.55 14.33; H97 -0.52 -5.70 15.32; H98 0.67 -4.63 16.09; H99 -2.52 -3.17 17.00; H100 -0.88 -3.52 17.59; H101 -1.93 -4.84 17.09"}, "notes_on_the_results": {"doubts": ["In the saddle the molecule comes within 2.5 Å of its periodic image, so the values are those of a crowded layer."]}}, {"sort": "scission of its Mo–NMe₂ bond", "equation": "Mo(NMe₂)₄ → Mo(NMe₂)₃* + NMe₂*", "reacting_bonds": {"where_the_path's_search_began": "over one Co atom", "bonds_to_break": ["Mo65–N67"], "pairs_that_the_search_drew_together": ["Mo65–Co52", "N67–Co52"]}, "outcome": "One saddle was found on the path.", "doubts": ["Some of these results are doubtful; see the notes after them."], "values": [{"quantity": "barrier, from the bound molecule to the highest saddle", "eV": {"r²SCAN+rVV10": 0.37, "optB88-vdW": 0.44, "rev-vdW-DF2": 0.41, "RPBE": 0.43}, "agreement": "The slab's 3 methods with dispersion span 0.07 eV, or 19% of r²SCAN+rVV10's value."}, {"quantity": "energy of the highest saddle, from the reactants apart", "eV": {"r²SCAN+rVV10": -2.56, "optB88-vdW": -2.27, "rev-vdW-DF2": -2.1, "RPBE": 1.2}}, {"quantity": "reaction energy with all the products on the surface, from the reactants apart", "eV": {"r²SCAN+rVV10": -2.98, "optB88-vdW": -2.71, "rev-vdW-DF2": -2.57, "RPBE": 0.87}}], "states": [{"state": "the saddle", "is": "a saddle", "energy_eV": -2.56, "lengths_Å": {"Mo65–N67": 3.28, "Mo65–Co52": 3.11, "N67–Co52": 1.9}, "imaginary_wavenumber_per_cm": 44, "bonded_neighbours_Å": {"Co52": "N67 1.90, 9 Co at 2.44 to 2.62, Mo65 3.11", "Mo65": "N94 1.98, N76 1.98, N85 2.04, Co56 2.49, Co51 2.62, Co55 2.64, Co52 3.11", "N67": "C66 1.45, C68 1.45, Co52 1.90"}, "bader_charges_e": {"Co52": 0.24, "Mo65": 1.55, "N67": -1.1, "sum over the atoms from the gas": -0.19}, "moments_muB": {"cell": 115.15, "Co52": 1.81, "Mo65": 0.25, "N67": 0.2}, "work_function_eV": 3.01, "dipole_e_Å": 1.0, "other_bonds_since_the_reactants": "Co51–Mo65, Co55–Mo65, Co55–N85 and Co56–Mo65 formed"}, {"state": "the path's end", "is": "a minimum", "energy_eV": -2.98, "lengths_Å": {"Mo65–N67": 4.13, "Mo65–Co52": 3.34, "N67–Co52": 2.07}, "bonded_neighbours_Å": {"Co52": "N67 2.07, 9 Co at 2.46 to 2.62", "Mo65": "N76 1.96, N94 1.98, N85 2.02, Co56 2.53, Co55 2.54, Co51 2.58", "N67": "C66 1.46, C68 1.46, Co64 1.99, Co52 2.07"}, "bader_charges_e": {"Co52": 0.21, "Mo65": 1.5, "N67": -1.12, "sum over the atoms from the gas": -0.3}, "moments_muB": {"cell": 114.99, "Co52": 1.87, "Mo65": 0.24, "N67": 0.08}, "work_function_eV": 3.08, "dipole_e_Å": 0.97, "other_bonds_since_the_reactants": "Co51–Mo65, Co55–Mo65, Co55–N85, Co56–Mo65 and Co64–N67 formed"}], "notes_on_the_results": {"doubts": ["In the saddle the molecule comes within 2.2 Å of its periodic image, so the values are those of a crowded layer."]}}], "rates": {"about": "Rates are by transition-state theory, from each named method's energies on r²SCAN+rVV10's structures, with a value for each temperature. The spread is the range of the methods' logarithms. rev-vdW-DF2 and optB88-vdW are close kin, so their agreement shows little. Gases are ideal, with their translation, rigid rotation, symmetry number and spin. Calculated vibrations are r²SCAN+rVV10's harmonic ones, of the whole molecule and of the surface's light atoms that it engages. A small imaginary one counts as real, and any under 50 cm⁻¹ is raised to that. Estimated vibrations come from a rule of ours, which turns a gas's rigid motions into soft vibrations and is fitted to calculated ones, so their prefactors are only typical ones. On 919 calculated states, most of them outside that fit, it misses the free energy's thermal part by 12% on average (about 13-fold in a rate at 280 °C), and by far more with bulky ligands, so it's shifted to match a like calculated state where there is one. Every site is taken to cover 0.2 nm², to match the calculated one, to ignore its neighbours and to trap each molecule that strikes it while it's empty. Desorption follows from that by detailed balance. “At once” marks a constant over kT/h, about 10¹³ s⁻¹, where this theory fails and no spread is given. A reaction's rate is how fast an unreacted site is converted for good, if that were its only reaction. A product can fall back until its by-product leaves, or until a further step uses it up, which is assumed to take a second. Only the time that a site spends unreacted is counted, so a rate can exceed that step's. An H atom that splits off an arriving molecule on a metal is assumed not to return. The rate includes the wait for a molecule, so it can't exceed the collisions, and methods that all reach that limit may still differ on the barrier. Tunnelling, other conformers and a weakly bound molecule's free gliding are left out, so the spread isn't the whole error. These are single steps on an ideal face, and not rates of growth.", "celsius": [150, 250, 350, 450], "gas_pressure_Pa": 10, "log10_collisions_with_a_site_per_second": [4.2, 4.1, 4.1, 4.1], "the_whole_molecule": {"vibrations": "calculated", "entropy_of_adsorption_J_per_mol_K_at_250_C_and_1_bar": -279, "desorption": {"log10_prefactor_per_second_at_250_C": 22.5, "arrhenius_activation_energy_eV_at_250_C": {"r²SCAN+rVV10": 2.84, "rev-vdW-DF2": 2.43, "optB88-vdW": 2.62}, "log10_rate_constant_per_second": {"r²SCAN+rVV10": [-11.4, -4.9, -0.5, 2.6], "rev-vdW-DF2": [-6.4, -0.9, 2.8, 5.5], "optB88-vdW": [-8.7, -2.7, 1.3, 4.2], "spread": [5.0, 4.0, 3.3, 2.9]}}, "log10_share_of_sites_taken_if_it_did_not_react": {"r²SCAN+rVV10": [0.0, 0.0, 0.0, 0.0], "rev-vdW-DF2": [0.0, 0.0, 0.0, -1.5], "optB88-vdW": [0.0, 0.0, 0.0, -0.4], "spread": [0.0, 0.0, 0.0, 1.5]}}, "reactions": [{"equation": "Mo(NMe₂)₄ → C₈H₂₃MoN₄* + H*, by C–H scission", "vibrations": "calculated and estimated", "over_its_transition_state_from_the_bound_molecule": {"log10_prefactor_per_second_at_250_C": 13.6, "arrhenius_activation_energy_eV_at_250_C": {"r²SCAN+rVV10": 0.63, "rev-vdW-DF2": 0.57, "optB88-vdW": 0.65}, "log10_rate_constant_per_second": {"r²SCAN+rVV10": [6.0, 7.5, 8.5, 9.2], "rev-vdW-DF2": [6.8, 8.1, 8.9, 9.6], "optB88-vdW": [5.8, 7.3, 8.3, 9.0], "spread": [1.0, 0.8, 0.6, 0.6]}}, "log10_reverse_rate_constant_per_second": {"r²SCAN+rVV10": [0.1, 2.5, 4.1, 5.2], "rev-vdW-DF2": [-0.9, 1.6, 3.3, 4.6], "optB88-vdW": [-0.1, 2.3, 3.9, 5.1], "spread": [1.0, 0.9, 0.8, 0.6]}, "log10_chance_that_a_colliding_molecule_reacts_before_it_leaves": {"r²SCAN+rVV10": [0.0, 0.0, 0.0, 0.0], "rev-vdW-DF2": [0.0, 0.0, 0.0, 0.0], "optB88-vdW": [0.0, 0.0, 0.0, 0.0], "spread": [0.0, 0.0, 0.0, 0.0]}, "log10_rate_per_site_per_second_if_it_were_the_only_reaction": {"r²SCAN+rVV10": [4.2, 4.1, 4.1, 4.1], "rev-vdW-DF2": [4.2, 4.1, 4.1, 4.1], "optB88-vdW": [4.2, 4.1, 4.1, 4.1], "spread": [0.0, 0.0, 0.0, 0.0]}}, {"equation": "Mo(NMe₂)₄ → Mo(NMe₂)₃* + NMe₂*", "note": "By r²SCAN+rVV10 at 150 °C its product mostly falls back, so its rate rests on the assumed further step, and would be higher if that is quicker, as when its parts move apart on the metal or one of them desorbs.", "vibrations": "calculated", "over_its_transition_state_from_the_bound_molecule": {"log10_prefactor_per_second_at_250_C": 13.6, "log10_rate_constant_per_second": {"r²SCAN+rVV10": [9.1, 10.0, 10.5, 11.0], "rev-vdW-DF2": [8.7, 9.6, 10.2, 10.7], "optB88-vdW": [8.4, 9.4, 10.0, 10.5], "spread": [0.7, 0.6, 0.5, 0.5]}}, "log10_rate_per_site_per_second_if_it_were_the_only_reaction": {"r²SCAN+rVV10": [1.7, 1.6, 1.5, 1.4], "rev-vdW-DF2": [1.7, 1.6, 1.5, 0.0], "optB88-vdW": [1.2, 1.2, 1.2, 0.8], "spread": [0.5, 0.4, 0.3, 1.4]}}]}, "notes_on_the_results": {"doubts": ["The bound molecule comes within 2.6 Å of its periodic image, so its energy includes that contact."]}, "run_times": ["placing of the adsorbate's starts, by geometry alone: 9 s on 4 vCPUs (Intel Xeon).", "relaxations with a learned potential, and not DFT, 2 runs (101 atoms): 2 to 45 s each on one shared H100.", "anneals by molecular dynamics, and relaxations with a learned potential, and not DFT, 3 runs (101 atoms): 24 to 71 s each on one shared H100.", "search for poses with the learned potential PET-MAD-S 1.6.0 and D3 (101 atoms): 1,108 s on 16 vCPUs (AMD EPYC).", "search for poses with the learned potential PET-OMat-S 1.0.0 and D3 (101 atoms): 851 s on 16 vCPUs (AMD EPYC).", "r²SCAN+rVV10 relaxation in our DFT code, with the learned potential PET-OMat choosing the steps, 10 runs (64 to 101 atoms): 362 to 2,835 s each on 16 vCPUs (AMD EPYC, Intel Xeon).", "r²SCAN+rVV10 single point in our DFT code, with a search for lower electronic states, 11 runs (64 to 101 atoms): 321 to 3,167 s each on 16 vCPUs (AMD EPYC, Intel Xeon).", "r²SCAN+rVV10 relaxation of a molecule in our DFT code, with the learned potential PET-MAD choosing the steps (37 atoms): 150 s on 16 vCPUs (AMD EPYC).", "r²SCAN+rVV10 single point of a molecule in our DFT code, with a search for lower electronic states (37 atoms): 86 s on 16 vCPUs (AMD EPYC).", "search for the step's paths with the learned potential PET-OMat and D3(BJ), 2 runs (101 atoms): 811 to 2,430 s each on 32 vCPUs (AMD EPYC).", "r²SCAN+rVV10 search for saddles and their ends in our DFT code, with the learned potential PET-OMat choosing the steps, 2 runs (101 atoms): 5,801 to 27,380 s each on 32 vCPUs (AMD EPYC, Intel Xeon).", "rev-vdW-DF2 single point of a molecule in our DFT code, with a search for lower electronic states (37 atoms): 50 s on 16 vCPUs (AMD EPYC).", "optB88-vdW single point of a molecule in our DFT code, with a search for lower electronic states (37 atoms): 51 s on 16 vCPUs (AMD EPYC).", "RPBE single point of a molecule in our DFT code, with a search for lower electronic states (37 atoms): 32 s on 16 vCPUs (AMD EPYC).", "rev-vdW-DF2 single point in our DFT code, with a search for lower electronic states, 3 runs (64 to 101 atoms): 133 to 470 s each on 16 vCPUs (AMD EPYC, Intel Xeon).", "optB88-vdW single point in our DFT code, with a search for lower electronic states, 3 runs (64 to 101 atoms): 136 to 649 s each on 16 vCPUs (AMD EPYC, Intel Xeon).", "RPBE single point in our DFT code, with a search for lower electronic states, 3 runs (64 to 101 atoms): 131 to 875 s each on 16 vCPUs (AMD EPYC, Intel Xeon).", "rev-vdW-DF2 single points on 3 structures in our DFT code, with a search for lower electronic states, 2 runs (101 atoms): 855 to 1,123 s each on 16 vCPUs (AMD EPYC).", "optB88-vdW single points on 3 structures in our DFT code, with a search for lower electronic states, 2 runs (101 atoms): 790 to 932 s each on 16 vCPUs (AMD EPYC).", "RPBE single points on 3 structures in our DFT code, with a search for lower electronic states, 2 runs (101 atoms): 1,678 to 4,259 s each on 16 vCPUs (Intel Xeon).", "r²SCAN+rVV10 force constants by finite differences in our DFT code, 25 runs (37 to 101 atoms): 1,641 to 7,324 s each on 16 vCPUs (AMD EPYC, Intel Xeon)."]}